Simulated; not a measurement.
{"formula": "Ca3BN2I3", "space_group": "R32", "property": "relaxed structure and formation energy", "method": {"name": "r²SCAN+rVV10", "program": "our DFT code"}, "notes": ["A learned potential took the relaxation's first steps, and DFT finished it. No distortion of lower symmetry was looked for, except any that an order of spins or orbitals brings, so the crystal may be unstable against one.", "The values with spin–orbit coupling rest on a further run, with no atom moved. All the others leave it out. In our tests on six compounds, our DFT code and VASP differed by 0.01 eV per atom on average in the coupling's effect on the formation energy.", "The hull is built from a list of measured and predicted phases of these elements, in the same method. Most of those were relaxed by a learned potential and then loosely by DFT, which in a few left the potential's cell as it was.", "A label such as Ca1 counts that element's sites, in the structure's order.", "Our list of phases has no other structure of this formula, so none was compared.", "The gap in r²SCAN+rVV10 is typically 20 to 30% too narrow, by our tests."], "values": {"formation_energy_eV_per_atom": -1.647, "energy_above_hull_meV_per_atom": 0, "cohesive_energy_eV_per_atom": 4.64, "band_gap_eV": 4.07, "gap_is_direct": false, "least_direct_gap_eV": 4.12, "density_g_per_cm3": 3.65, "volume_Å3_per_atom": 27.3, "magnetic_order": "none", "formation_energy_with_spin_orbit_eV_per_atom": -1.637, "band_gap_with_spin_orbit_eV": 4.03, "least_direct_gap_with_spin_orbit_eV": 4.11, "dimensions_of_bonding": 3, "is_polar": false, "nearest_neighbours_Å": {"B–N": 1.33, "Ca–N": 2.32, "Ca–I": 3.16}, "neighbours": {"Ca1 and Ca2": "2 N at 2.32 to 2.34 Å (83 to 84° apart), 2 B at 3.03 to 3.04 Å and 4 I at 3.19 to 3.33 Å", "Ca3": "2 N at 2.32 and 2.37 Å (114° apart), 2 B at 3.05 and 3.11 Å and 4 I (1 at 3.16, 2 at 3.23 and 1 at 3.32 Å)", "B1 and B2": "2 N at 1.33 to 1.34 Å (178 to 180° apart)", "N1 and N2": "1 B at 1.33 to 1.34 Å and 3 Ca at 2.32 to 2.37 Å", "I1 and I3": "4 Ca at 3.16 to 3.33 Å", "I2": "4 Ca (2 at 3.19 and 2 at 3.23 Å)"}, "shortest_distances_of_other_pairs_Å": {"Ca–Ca": 3.47}, "lowest_mixture_of_other_formulas": [{"formula": "Ca2BN2I", "space_group": "P2_1/m", "share_of_atoms": 0.667, "formation_energy_eV_per_atom": -1.529, "structure_is_by_analogy": true}, {"formula": "CaI2", "space_group": "P-3m1", "share_of_atoms": 0.333, "formation_energy_eV_per_atom": -1.849, "structure_is_from": "the Materials Project"}], "energy_above_that_mixture_meV_per_atom": -11}, "structure": {"cell": {"a": 16.615, "c": 12.334}, "sites": [["Ca", "9d", 0.5141, 0, 0], ["Ca", "9d", 0.7227, 0, 0], ["Ca", "18f", 0.0646, 0.9117, 0.6777], ["B", "3b", 0, 0, 0.5], ["B", "9e", 0.7644, 0, 0.5], ["N", "6c", 0, 0, 0.391], ["N", "18f", 0.0015, 0.7639, 0.3919], ["I", "9e", 0.2291, 0, 0.5], ["I", "9e", 0.4999, 0, 0.5], ["I", "18f", 0.084, 0.1791, 0.1477]], "relaxed_in": "r²SCAN+rVV10", "before_relaxation": {"source": "a calculated one from the Materials Project", "space_group": "R32", "cell": {"a": 16.911, "c": 12.466}, "sites": [["Ca", "9d", 0.5157, 0, 0], ["Ca", "9d", 0.7202, 0, 0], ["Ca", "18f", 0.063, 0.911, 0.6759], ["B", "3b", 0, 0, 0.5], ["B", "9e", 0.7648, 0, 0.5], ["N", "6c", 0, 0, 0.3915], ["N", "18f", 0.0019, 0.7645, 0.3922], ["I", "9e", 0.2281, 0, 0.5], ["I", "9e", 0.5017, 0, 0.5], ["I", "18f", 0.0846, 0.1797, 0.1501]]}}, "notes_on_the_results": {"notes": ["Through their 2 N and 4 I, Ca1 and Ca2 each share edges with 5 Ca, and corners with 6 Ca (Ca–I–Ca 88 to 172°). Through its 2 N and 4 I, Ca3 shares edges with 6 Ca, and corners with 4 Ca (Ca–I–Ca 99 to 173°). That count leaves out B.", "The formation energy is relative to fcc Ca, α-rhombohedral B, N₂ molecules and solid I₂.", "The relaxed crystal is itself among the listed phases, one from the Materials Project, and the Materials Project or the COD lists a sample in its space group.", "No moments survive from a start with parallel spins.", "The band gap is indirect, from a point near k = (1, 0, 0.08) to Γ. The least direct gap lies at Γ. Here k is in the reciprocal axes of the conventional cell."], "on_the_method": {"known_error": "On compounds with a large volume per atom in our tests, it missed measured formation enthalpies by 0.06 eV per atom and volumes by 1.7% on average. Its competing phases and elements may have used any of our builds. Put on one zero, their energies agreed within 0.13 meV per atom in nine of ten, but about one magnetic run in fifty ended in another state."}}, "run_times": {"relaxation_and_ground_state": ["The learned potential PET-MAD, first guess at the structure, which DFT may not use (36 atoms): 14 s on 4 vCPUs (AMD EPYC).", "Our DFT code, r²SCAN+rVV10 single point, 2 runs (36 atoms): 31 s (54 k-points) and 61 s (3×3×3 k-mesh, spin-polarised) on 16 vCPUs (AMD EPYC).", "Our DFT code, r²SCAN+rVV10 single point (36 atoms, 2×2×2 k-mesh): 23 s on 4 vCPUs (AMD EPYC).", "Our DFT code, r²SCAN+rVV10 relaxation (36 atoms, 3×3×3 k-mesh, 6 steps): 33 s on 16 vCPUs (AMD EPYC).", "Our DFT code, r²SCAN+rVV10 single point with band energies, 3 runs (36 atoms, 3×3×3 k-mesh): from 22 s (bands at 14 k-points) to 41 s (bands at 21 k-points) on 16 vCPUs (AMD EPYC), summing to 88 s.", "Our DFT code, r²SCAN+rVV10+SOC single point with band energies (36 atoms, 2×2×2 k-mesh, bands at 9 k-points): 57 s on 16 vCPUs (AMD EPYC).", "Together these used 74 vCPU-minutes."]}}